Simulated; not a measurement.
{"formula": "Ba3Bi2TeO9", "space_group": "P-3c1", "property": "Seebeck coefficient against doping and temperature", "of": {"carriers": "electrons"}, "method": {"name": "Boltzmann equation at a constant relaxation time, on HSE06's bands with spin–orbit coupling, as our own script fitted them to its levels and r²SCAN's", "program": "The DFT code and BoltzTraP2 26.3.1", "known_error": "In our only tests with gaps over 1 eV in r²SCAN, on three oxides and TiCoSb, whose gaps reach 2.2 eV, it fell short of all 14 measured coefficients, typically by a third. Our checks add no k-points between the lines that a note describes, so a value can occasionally be off by several times what they show, above all where many bands cross near an edge, as in a supercell."}, "notes": ["Each mass is that of one parabolic band with as many electrons and the same conductivity or Seebeck coefficient.", "The values without an axis are for grains of all orientations side by side.", "While one sign of carrier conducts, the coefficient depends on how the relaxation time changes with energy, and not on its length. The second set of values has scattering in proportion to the density of states, which in doped crystals missed measurements by more, nearly always falling short, and sometimes had the wrong sign.", "The highest power factor is sought among the dopings of 10¹⁷ to 10²¹ per cm³ that give the coefficient the carriers' own sign, and leave the Fermi level within 0.5 eV of the gap.", "Doping only moves the Fermi level in the static crystal's bands, which is crude at 10²¹ per cm³. Phonon drag and polarons are left out, and whether the crystal can be so doped or so heated isn't calculated.", "The remaining notes are on the crystal's structure and ground state.", "With spin–orbit coupling a gap in r²SCAN is usually too narrow, so it needn't be nearer the real one than the gap without."], "values": {"net_doping_per_cm3": [1e+18, 1e+19, 1e+20, 1e+21], "seebeck_coefficient_microvolt_per_K": {"300 K": [-413, -222, -73, -21], "600 K": [-503, -307, -131, -42], "900 K": [-559, -362, -177, -60]}, "seebeck_coefficient_with_scattering_by_density_of_states_microvolt_per_K": {"300 K": [-365, -176, -40, -9], "600 K": [-450, -254, -83, -13], "900 K": [-500, -303, -120, -20]}, "seebeck_coefficient_by_axis_microvolt_per_K": {"a": {"300 K": [-414, -223, -76, -23], "600 K": [-508, -313, -138, -45], "900 K": [-567, -370, -187, -64]}, "c": {"300 K": [-410, -219, -64, -5], "600 K": [-489, -293, -108, -17], "900 K": [-532, -334, -144, -32]}}, "conductivity_over_relaxation_time_1e18_per_ohm_m_s": {"300 K": [0.05, 0.5, 4.5, 26], "600 K": [0.046, 0.45, 4.1, 26], "900 K": [0.041, 0.41, 3.8, 25]}, "conductivity_over_relaxation_time_by_axis_1e18_per_ohm_m_s": {"a": {"300 K": [0.054, 0.54, 4.9, 35], "600 K": [0.05, 0.5, 4.7, 35], "900 K": [0.047, 0.47, 4.4, 34]}, "c": {"300 K": [0.043, 0.42, 3.6, 8.8], "600 K": [0.037, 0.36, 3.0, 8.8], "900 K": [0.03, 0.3, 2.5, 8.7]}}, "fermi_level_above_the_conduction_band_bottom_eV": {"300 K": [-0.06, 0.01, 0.13, 0.5], "600 K": [-0.17, -0.05, 0.11, 0.49], "900 K": [-0.32, -0.13, 0.08, 0.48]}, "conductivity_mass_in_electron_masses": {"300 K": [0.56, 0.57, 0.63, 1.1], "600 K": [0.61, 0.62, 0.68, 1.1], "900 K": [0.68, 0.69, 0.74, 1.1]}, "seebeck_mass_in_electron_masses": {"300 K": [0.53, 0.54, 0.54, 0.71], "600 K": [0.54, 0.54, 0.54, 0.7], "900 K": [0.55, 0.55, 0.56, 0.68]}, "highest_power_factor_over_relaxation_time_1e10_W_per_m_K2_s": {"300 K": 2.9, "600 K": 7.2, "900 K": 12}, "doping_at_that_power_factor_per_cm3": {"300 K": 3e+19, "600 K": 8e+19, "900 K": 2e+20}, "seebeck_coefficient_at_that_power_factor_microvolt_per_K": {"300 K": -140, "600 K": -149, "900 K": -144}, "gap_of_these_bands_eV": 2.22}, "structure": {"cell": {"a": 6.212, "c": 14.819}, "sites": [["Ba", "2a", 0, 0, 0.25], ["Ba", "4d", "1/3", "2/3", 0.081], ["Bi", "4d", "1/3", "2/3", 0.3324], ["Te", "2b", 0, 0, 0], ["O", "6f", 0.4459, 0, 0.25], ["O", "12g", 0.0759, 0.2857, 0.9248]], "relaxed_in": "r²SCAN", "starting_structure": "a measured one from the Crystallography Open Database"}, "ground_state": {"method": "r²SCAN", "program": "dft", "energy_above_hull_meV_per_atom": 0, "magnetic_order": "none"}, "notes_on_the_results": {"notes": ["The bands are r²SCAN's, corrected by a fit to HSE06's own levels at 33 k-points. Near the edges the fit misses a point that is left out of it by about 2 meV, on average.", "The bands have a gap of 2.22 eV, against a gap of 1.77 eV in r²SCAN with spin–orbit coupling.", "The sums count the calculated bands' states within 1.2 eV of the band edges, with BoltzTraP2's limit on the Fermi function's argument (fd._FD_XMAX) set to 60. For the second set, our script finds the mean squared velocity at each energy in bins of 0.005 meV, on up to eight randomly shifted k-meshes.", "BoltzTraP2 interpolated the bands from 577 k-points that symmetry leaves distinct, and misses further points near the edges by about 1 meV. The crystal's lattice planes lie up to 14.8 Å apart, so each k-point near a band edge was put on a line of 16 across the zone, at right angles to those planes. As a check, the sums were repeated with lines of half as many, and with a Fourier series that is smoother from one line to the next, each time with other random shifts. That changes the given tables of Seebeck coefficients and conductivities by 1% or less, with a coefficient's size taken as at least 86 μV/K and at most 500.", "The remaining notes are on the crystal's structure and ground state.", "Without spin–orbit coupling, a wide gap in r²SCAN of an oxide of Bi is typically within about 10% of the measured edge of absorption."]}, "run_times": {"this_property": ["r²SCAN+SOC single point with band energies, 7 runs (30 atoms, 36 k-points): from 20 s (bands at 3 k-points) to 68 s (bands at 43 k-points) on 16 vCPUs (AMD EPYC), summing to 6.0 min.", "Gaussian-process model of a hybrid's correction to the bands, 3 runs: 1 s each on 4 vCPUs (AMD EPYC), summing to 3 s.", "HSE06+SOC single point with band energies, 5 runs (30 atoms, 9 k-points, bands at 6 k-points, light settings): 2.2 to 2.8 min each on 32 vCPUs (AMD EPYC), summing to 12 min.", "r²SCAN+SOC single point with band energies, 7 runs (30 atoms, 36 k-points): from 74 s to 5.8 min (both of those: bands at 58 k-points) on 16 vCPUs (Intel Xeon), summing to 18 min.", "BoltzTraP2, band interpolation and Boltzmann transport, 3 runs (30 atoms, 6 bands): from 9 s (293 irreducible k-points) to 15 s (577 irreducible k-points) on 4 vCPUs (AMD EPYC), summing to 39 s.", "Together these used 13 vCPU-hours."]}}